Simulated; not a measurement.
{"formula": "LaY2Cu2", "space_group": "P4/mbm", "property": "optical response and colour of a metal", "method": {"name": "r²SCAN", "program": "dft", "known_error": "In our tests on 21 metals, its reflectance near 633 nm missed the measured one by 4 percentage points in the median, but by 19 to 28 in copper, TiN and AuAl₂, and in an earlier test by 38 in VN."}, "notes": ["The spectrum is that of independent particles, without local fields or spin–orbit coupling. The free electrons' damping isn't calculated, but taken as 0.1 eV. The transitions between bands are smeared by 0.1 eV, and their lifetimes, which would smooth peaks and dips, are left out.", "A reflectance is a flat surface's at normal incidence, and the colour is that of its mirror reflection in daylight. They and ε are means over polarisations. The film is free-standing and has that mean ε, and the sunlight is AM1.5G. The sphere is far smaller than the wavelength, and a value for a range is a mean over photon energy.", "r²SCAN puts the filled d bands of Cu too high, so any transitions from them begin too low, in a true metal by some tenths of an eV. r²SCAN misplaces the f levels of La, so the transitions from or to them are unreliable.", "The lowest plasmon is taken as the first energy at which ε₁ rises through zero with an ε₂ under 2, or under 5 if that zero is sharp. The strongest peak of energy loss can lie far higher. Over 8 eV ε₁ often grazes zero, so the plasmon can be many eV wide, and another zero could have counted. Its energy hasn't been tested against measurement."], "caution": "The crystal's structure or ground state is in some doubt; see the notes after the results.", "structure": {"cell": {"a": 7.888, "c": 3.921}, "sites": [["La", "2a", 0, 0, 0], ["Y", "4h", 0.1614, 0.6614, 0.5], ["Cu", "4g", 0.3831, 0.8831, 0]], "relaxed_in": "r²SCAN", "starting_structure": "a calculated one from the Alexandria database"}, "values": {"unscreened_plasma_energy_of_free_electrons_eV": 3.44, "least_unscreened_plasma_energy_over_polarisations_eV": 3.37, "polarisation_of_plasmon_and_onset": "none, as they are those of the mean ε", "lowest_plasmon_eV": 11.97, "interband_onset_eV": null, "reflectance_percent": {"450 nm": 50, "550 nm": 64, "633 nm": 67, "650 nm": 69}, "permittivity_at_633_nm": {"ε1": -11, "ε2": 13}, "interband_ε2": {"0.5 eV": 80, "0.75 eV": 56, "1 eV": 42, "1.25 eV": 31, "1.5 eV": 26, "2 eV": 13, "3 eV": 7.8, "5 eV": 6.0}, "plasmonic_quality_−ε1/ε2_at_633_nm": 0.82, "colour_CIELAB": {"L*": 83, "a*": 0, "b*": 12, "C*": 12}, "sunlight_absorbed_by_an_opaque_piece_percent": 34, "daylight_through_a_10_nm_film_percent": 36, "width_of_hyperbolic_range_eV": 0.0, "absorption_of_a_small_sphere_in_water_um2_per_um3": {"400 to 700 nm": 26, "700 to 1350 nm": 4.4}, "mean_interband_ε2_from_800_to_2500_nm": 44}, "ground_state": {"method": "r²SCAN", "program": "dft", "energy_above_hull_meV_per_atom": 97, "magnetic_order": "none"}, "notes_on_the_results": {"notes": ["The free electrons' plasma energy is 3.44 eV (3.4 across c and 3.6 along c). With the transitions between bands, the lowest plasmon lies at 11.97 eV, where the mean ε₁ rises through zero and ε₂, with the free electrons' part, is 0.57.", "Up to 8 eV, the mean ε₂ of the transitions between bands has a local peak of 4.1 at 7.2 eV. It is already over 1 at 0.3 eV, the lowest energy that is looked at, so no onset is given. A clear window, in which it stays under 1 just above the plasmon, is looked for only where the plasmon lies under 5 eV.", "At 633 nm, depending on the polarisation, it reflects 66% across c and 70% along c, a contrast of 4 points.", "The absorption of a small sphere of it in water has no strong, clear peak between 0.5 and 5 eV, but rises to 78 μm² per μm³ by 5 eV. The sphere's plasmon needs ε₁ near −3.5 and a small ε₂.", "The remaining notes are on the crystal's structure and ground state.", "Started from a learned potential's guess instead, DFT relaxes the crystal into another form, with space group P4/mbm and 24.50 Å³ per atom, which is 30 meV per atom lower, and which the energy above the hull doesn't count."]}, "run_times": {"this_property": ["r²SCAN single point with independent-particle optics (10 atoms, 252 k-points, 63-point k-mesh for the optics, 186 bands, k·p interpolation between the k-points): 51 s on 4 vCPUs (AMD EPYC)."]}}